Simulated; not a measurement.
{"formula": "Cs2Ag2PuSe4", "space_group": "C2/m", "property": "effective masses", "method": {"name": "r²SCAN+rVV10 without spin–orbit coupling or phonons, as the bare bands' conductivity masses, averaged over each edge's carriers at 300 K", "program": "The DFT code and BoltzTraP2 26.3.1", "known_error": "We have no test on magnets or on bands as narrow as its electrons', whose masses depend strongly on the functional, and whose real carriers often hop as small polarons."}, "notes": ["A carrier's mass is the harmonic mean over directions.", "The distance to the next band is the least at one k-point, among the states within 0.1 eV of the edge.", "The moments are held in their order, which a real crystal may have lost at 300 K. Another order, even of nearly the same energy, can halve or double a heavy mass.", "Values are capped at 50 mₑ. A heavier mass is only rough, and the interpolation's noise can make it far too light.", "In reality an actinide's 5f bands are much changed by spin–orbit coupling and by correlation, which are left out, so the figures for any edge that is made of them are only a rough guide.", "The remaining notes are on the crystal's structure and ground state.", "A partly filled 5f shell has several states in r²SCAN, and a calculation can end in one that is up to 0.1 eV per atom above the lowest, with another gap and another ranking of the magnetic orders.", "r²SCAN puts the filled 5f levels of plutonium too high and the empty ones too low, so the real gap may be much wider than r²SCAN's.", "r²SCAN+rVV10 can choose the wrong magnetic order, or give one to a crystal that really has none."], "caution": "Some of these results are doubtful; see the notes after them.", "structure": {"cell": {"a": 15.569, "b": 4.289, "c": 8.388, "beta": 108.64}, "sites": [["Cs", "4i", 0.1353, 0, 0.5682], ["Ag", "4i", 0.3185, 0, 0.0198], ["Pu", "2a", 0, 0, 0], ["Se", "4i", 0.1889, 0, 0.1784], ["Se", "4i", 0.4875, 0, 0.2219]], "relaxed_in": "r²SCAN+rVV10", "starting_structure": "a calculated one from the Alexandria database"}, "values": {"electron_mass_mₑ": 6.6, "electron_masses_by_direction_mₑ": {"along b": 2.9, "along a": 8.9, "normal to the ab plane": "over 50"}, "electron_density_of_states_mass_mₑ": 8.4, "effective_density_of_conduction_states_at_300_K_per_cm3": 6.1e+20, "distance_to_the_next_conduction_band_of_its_spin_eV": 0.08, "hole_mass_mₑ": 1.2, "hole_masses_by_direction_mₑ": {"along b": 0.46, "along a": 3.5, "normal to the ab plane": "over 50"}, "hole_density_of_states_mass_mₑ": 2.3, "effective_density_of_valence_states_at_300_K_per_cm3": 8.6e+19, "distance_to_the_next_valence_band_of_its_spin_eV": 0.0}, "ground_state": {"method": "r²SCAN+rVV10", "program": "dft", "energy_above_hull_meV_per_atom": 0, "magnetic_order": "antiferromagnetic", "kind_of_order_is_decided_in_this_method": false}, "notes_on_the_results": {"notes": ["Electrons: 2.90 mₑ along b, 8.88 along a and 7200 normal to the ab plane, with a harmonic mean of 6.56. Their density-of-states mass, with all bands and valleys, is 8.40 mₑ. At the edge's own wavevector, the next band of its spin lies 0.13 eV higher. Among the states within 0.1 eV of the edge, that vertical distance falls to about 0.08 eV.", "Holes: 0.46 mₑ along b, 3.54 along a and over 1200 normal to the ab plane, with a harmonic mean of 1.23. Their density-of-states mass, with all bands and valleys, is 2.28 mₑ. At the edge's own wavevector, the next band of its spin lies 0.15 eV lower. Among the states within 0.1 eV of the edge, that vertical distance falls to zero.", "The gap of these bands, 0.29 eV, is well under HSE06's, 0.73, so their edges may be other states than the real ones, or have other shapes.", "The magnetic cell is twice as large as the crystal's primitive cell. That folds the bands, so the next band can be the same one, brought from another wavevector.", "The remaining notes are on the crystal's structure and ground state.", "The ground state's moments on plutonium are the spins alone, without the orbital moments that spin–orbit coupling brings. The real moments on plutonium, and their order, may be quite different, or they may vanish.", "The magnetic order is undecided, since the lowest states are too close to rank with confidence.", "The ground state's band edges weren't searched for again with spin–orbit coupling, so its gap with that may be too wide."]}, "run_times": {"this_property": ["r²SCAN+rVV10 single point with band energies, 6 runs (18 atoms, 80 k-points, spin-polarised): from 3.5 min (bands at 1 k-point) to 20 min (bands at 257 k-points) on 16 vCPUs (Intel Xeon), summing to 53 min.", "BoltzTraP2, band interpolation and Boltzmann transport (18 atoms, 16 bands, 507 irreducible k-points): 7 s on 4 vCPUs (AMD EPYC).", "Together these used 14 vCPU-hours."]}}